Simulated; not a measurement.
{"formula": "NdSmBr3", "space_group": "C2/m", "property": "relaxed structure and formation energy", "method": {"name": "r²SCAN+rVV10", "program": "our DFT code"}, "notes": ["A learned potential took the relaxation's first steps, and DFT finished it. No distortion of lower symmetry was looked for, except any that an order of spins or orbitals brings, so the crystal may be unstable against one.", "The hull is built from a list of measured and predicted phases of these elements, in the same method. Most of those were relaxed by a learned potential and then loosely by DFT, which in a few left the potential's cell as it was.", "A label such as Br1 counts that element's sites, in the structure's order.", "Our list of phases has no other structure of this formula, so none was compared.", "Nd and Sm are calculated as trivalent, with their 4f electrons held in the core, so those moments and levels are left out. Their PAW files are pslibrary's, regenerated with an added f projector that was set by agreement with VASP."], "caution": "Some of these results are doubtful; see the notes after them.", "structure": {"cell": {"a": 16.201, "b": 4.039, "c": 10.862, "beta": 118.04}, "sites": [["Nd", "4i", 0.1375, 0, 0.2912], ["Sm", "4i", 0.4135, 0, 0.0507], ["Br", "4i", 0.0509, 0, 0.7325], ["Br", "4i", 0.2306, 0, 0.1174], ["Br", "4i", 0.3458, 0, 0.4872]], "relaxed_in": "r²SCAN+rVV10", "before_relaxation": {"source": "a calculated one from the Alexandria database", "space_group": "C2/m", "cell": {"a": 17.44, "b": 4.071, "c": 11.359, "beta": 121.21}, "sites": [["Nd", "4i", 0.1384, 0, 0.2882], ["Sm", "4i", 0.4196, 0, 0.0454], ["Br", "4i", 0.0416, 0, 0.7419], ["Br", "4i", 0.2222, 0, 0.1191], ["Br", "4i", 0.3401, 0, 0.4934]]}}, "values": {"formation_energy_eV_per_atom": -1.789, "energy_above_hull_meV_per_atom": 0, "band_gap_eV": 0.64, "gap_is_direct": false, "least_direct_gap_eV": 0.74, "density_g_per_cm3": 5.66, "volume_Å3_per_atom": 31.37, "magnetic_order_without_4f_moments": "none", "dimensions_of_bonding": 3, "is_polar": false, "nearest_neighbours_Å": {"Nd–Br": 2.92, "Sm–Br": 2.95}, "neighbours": {"Nd": "5 Br at 2.92 to 3.06 Å", "Sm": "5 Br (2 at 2.95, 2 at 2.98 and 1 at 3.37 Å) and 1 Sm at 3.46 Å", "Br1": "1 Nd at 2.94 Å and 2 Sm at 2.95 Å", "Br2": "1 Nd at 2.92 Å and 3 Sm (2 at 2.98 and 1 at 3.37 Å)", "Br3": "3 Nd (1 at 3.03 and 2 at 3.06 Å)"}, "shortest_distances_of_other_pairs_Å": {"Nd–Sm": 3.89}, "lowest_mixture_of_other_formulas": [{"formula": "Nd2Br3", "space_group": "C2/m", "share_of_atoms": 0.5, "formation_energy_eV_per_atom": -1.79, "structure_is_by_analogy": true}, {"formula": "Sm2Br3", "space_group": "C2/m", "share_of_atoms": 0.5, "formation_energy_eV_per_atom": -1.786, "structure_is_by_analogy": true}], "energy_above_that_mixture_meV_per_atom": -1}, "notes_on_the_results": {"notes": ["With a gap as narrow as this crystal's, r²SCAN+rVV10 can put the wrong valley lowest, as it does in Ge.", "Through its 5 Br, Nd shares edges with 2 Nd, and corners with 2 Nd (Nd–Br–Nd 83°) and 5 Sm. Through its 5 Br, Sm shares edges with 4 Sm, and corners with 5 Nd.", "The crystal's strongest bonds, judged by their lengths, formed layers before its relaxation, and now form a three-dimensional network. A bond that joins them, Sm–Br, has shortened from 3.94 to 3.37 Å.", "The formation energy is relative to double hcp Nd, rhombohedral Sm and solid Br₂.", "Holding 4f in the core leaves false steps in formation energy from one lanthanide to the next. The energy above the hull mostly cancels these steps. A frozen 4f shell overstates the lanthanides' contraction. In our r²SCAN tests against measured cells, insulators' volumes were typically 2% too large with Pr or Nd and 1 to 2% too small with Dy to Tm, against 0.5% too large with Y, La or Lu. Sm's empty 4f level may really lie below the conduction band, and narrow the gap. Sm is really divalent in salts such as its diiodide, but is held trivalent here. This crystal's salt-forming anions can't take three electrons from each Sm, so it may really hold Sm²⁺, with another gap, volume and energy, or lie above a mixture that does. Nd is really divalent in salts such as its diiodide, but is held trivalent here. This crystal's salt-forming anions can't take three electrons from each Nd, so it may really hold Nd²⁺, with another gap, volume and energy, or lie above a mixture that does.", "No moments survive from a start with parallel spins.", "The band gap is indirect, from a point near k = (0.02, 0.37, 0.48) to the zone-boundary point k = (0, 0, 0.5). The least direct gap lies at a point near k = (0, 0.37, 0). Here k is in the reciprocal axes of the conventional cell."], "on_the_method": {"known_error": "On compounds with a large volume per atom in our tests, it missed measured formation enthalpies by 0.06 eV per atom and volumes by 1.7% on average. Its competing phases and elements may have used any of our builds. Put on one zero, their energies agreed within 0.13 meV per atom in nine of ten, but about one magnetic run in fifty ended in another state."}}, "run_times": {"relaxation_and_ground_state": ["The learned potential PET-OMat, first guess at the structure, which DFT may not use (10 atoms): 10 s on 4 vCPUs (AMD EPYC).", "Our DFT code, r²SCAN+rVV10 single point (10 atoms, 36 k-points, spin-polarised): 33 s on 4 vCPUs (Intel Xeon).", "Our DFT code, r²SCAN+rVV10 single point, 2 runs (10 atoms): 9 s (160 k-points) and 14 s (144 k-points) on 16 vCPUs (Intel Xeon).", "Our DFT code, r²SCAN+rVV10 relaxation, 2 runs (10 atoms, 60 k-points): 7 s (2 steps) and 13 s (8 steps) on 16 vCPUs (Intel Xeon).", "Our DFT code, r²SCAN+rVV10 single point with band energies, 3 runs (10 atoms, 81 k-points): from 8 s (bands at 133 k-points) to 13 s (bands at 49 k-points) on 16 vCPUs, summing to 29 s.", "Together these used 22 vCPU-minutes."]}}